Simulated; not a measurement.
{"formula": "EuMoF6", "space_group": "R-3", "property": "electric field gradients and quadrupole couplings", "method": {"name": "r²SCAN+U (U = 2.7 eV on Mo)", "program": "dft", "known_error": "In our tests on 74 crystals, none a known magnet or with a U, 83 quadrupole couplings lay typically 10% from the measured ones, but small ones can be far off, and in four salts with nearly degenerate d orbitals Fe's Mössbauer splittings were mostly 1.6 to 3 times too large."}, "notes": ["The gradients are for atoms at rest. Vzz is the tensor's principal value of largest size. A coupling is the size of eQVzz/h, for the isotope's tabulated quadrupole moment Q (Stone, IAEA, INDC(NDS)-0833, 2021).", "Spin–orbit coupling is left out, which can move the gradients at and beside Eu. In our tests it moved some heavy elements' by next to nothing, and Bi's in Bi₂Se₃ by over half.", "The remaining notes are on the crystal's structure and ground state.", "r²SCAN can make the volume of a compound of divalent Eu 5% too small. It also binds trivalent Eu too weakly, by about 0.6 eV for each Eu atom beyond its usual error, in our test against measurement.", "r²SCAN+U can choose the wrong magnetic order, or give one to a crystal that really has none."], "caution": "Some of these results are doubtful; see the notes after them.", "values": {"sites": {"Eu": {"Vzz_1e21_V_per_m2": null}, "Mo": {"Vzz_1e21_V_per_m2": -3.38, "asymmetry": 0.37, "Vzz_axis": "at 68° to its shortest bond (to F)", "isotope": "95Mo", "quadrupole_coupling_size_MHz": 1.8, "highest_NQR_line_MHz": 0.526}, "F": {"Vzz_1e21_V_per_m2": 8.07, "asymmetry": 0.17}}}, "structure": {"cell": {"a": 5.541, "c": 15.305}, "sites": [["Eu", "3a", 0, 0, 0], ["Mo", "3b", 0, 0, 0.5], ["F", "18f", 0.0213, 0.3884, 0.2452]], "relaxed_in": "r²SCAN+U (U = 2.7 eV on Mo)", "starting_structure": "a guess, made by putting other elements into another crystal's structure, and relaxing or resizing it with learned potentials"}, "ground_state": {"method": "r²SCAN+U", "program": "dft", "energy_above_hull_meV_per_atom": 46, "magnetic_order": "ferromagnetic", "kind_of_order_is_decided_in_this_method": false}, "notes_on_the_results": {"notes": ["In 10²¹ V/m², Vzz comes out as −4.72 (asymmetry 0.81) at Eu. That isn't given as a value, since the f shell isn't half full, and this calculation can't be relied on for which of its orbitals are filled.", "By Löwdin's projections, Mo's d orbitals hold 3.97 electrons, and dxy + dx²−y² − (dxz + dyz)/2 − dz² is −0.10, with z along the axis of Vzz. These counts move charge from anions to cations, so they compare only between sites with like neighbours, and to about 0.03 electron. A positive imbalance makes Vzz more positive, but uneven p orbitals, which aren't counted, often outweigh it.", "At F, a coarser mesh of k-points may change the gradient by up to a quarter, or by 0.04 × 10²¹ V/m² where it is small.", "The gradients are those of the magnetic state, whose order, uneven filling of the orbitals or slight distortion can give a site a gradient or an asymmetry that the structure's symmetry forbids. Where it makes a site's atoms differ, the largest is given. Vzz runs from +7.69 to +8.07 at F. An NQR line leaves out the hyperfine field of that order, which would split it.", "Where the asymmetry is near 1, Vzz's sign and axis say little.", "The remaining notes are on the crystal's structure and ground state.", "Its Eu has a moment of about 6 μB, which marks it as trivalent, or nearly so. The real trivalent ion has no moment in its ground state, since its orbital moment, which is left out here, cancels its spin. r²SCAN+U also puts its one empty majority-spin 4f level at or just above the Fermi level, which closes any real gap or makes it far too narrow.", "The magnetic order is undecided, since the lowest states are too close to rank with confidence.", "In its magnetic order, a distortion strains the crystal by up to 2.5% and shifts atoms by up to 0.06 Å, which is averaged out in the structure that is given.", "The electrons with a U may settle in several states, and this is the lowest that a search found in this cell.", "r²SCAN puts europium's filled 4f states too high, which often closes a gap, and then makes its magnetic order unreliable. In that functional the crystal's electrons nearly fill whole bands, so the real one may well be a semiconductor."]}, "run_times": {"this_property": ["r²SCAN+U single point with electric field gradients, 2 runs (8 atoms, spin-polarised): 3.2 min (3,150 k-points) and 4.1 min (1,584 k-points) on 16 vCPUs.", "r²SCAN+U single point (8 atoms, 768 k-points, spin-polarised): 2.3 min on 16 vCPUs (Intel Xeon).", "Together these used 2.5 vCPU-hours."]}}